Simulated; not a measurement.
{"formula": "AcZn2PN4", "space_group": "I-42m", "property": "Bader charges", "method": {"name": "r²SCAN, with Bader's analysis of the density", "program": "our DFT code", "known_error": "In our tests on over 100 crystals, our DFT code's and VASP's mean charges of an element differed by 0.01 e in the median, and by about 0.3 e at most, in perchlorates, where our DFT code's match a calculation with all the electrons."}, "notes": ["A Bader charge is not an oxidation state: in a salt it's usually smaller, and in an alloy it also counts how the atoms share the space.", "Our own script averages the atoms' charges, and gives any maximum of the density on a bond between two like atoms of a non-metal or metalloid to those atoms.", "The values leave out spin–orbit coupling.", "The remaining notes are on the crystal's structure and ground state.", "The gap in r²SCAN is typically 20 to 30% too narrow, by our tests."], "values": {"mean_charges_e": {"Zn": 1.04, "Ac": 2.1, "P": 3.5, "N": -1.92}, "mean_basin_volumes_Å3": {"Zn": 10.9, "Ac": 20.0, "P": 3.7, "N": 13.6}}, "structure": {"cell": {"a": 5.306, "c": 7.093}, "sites": [["Zn", "4d", 0, 0.5, 0.25], ["Ac", "2a", 0, 0, 0], ["P", "2b", 0, 0, 0.5], ["N", "8i", 0.1811, 0.1811, 0.3646]], "relaxed_in": "r²SCAN", "starting_structure": "a calculated one from the Alexandria database"}, "ground_state": {"method": "r²SCAN", "program": "our DFT code", "energy_above_hull_meV_per_atom": 0, "magnetic_order": "none"}, "run_times": {"this_property": ["Our DFT code, r²SCAN single point with Bader charges (8 atoms, 7×7×7 k-mesh): 26 s on 4 vCPUs (Intel Xeon)."]}}